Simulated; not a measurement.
{"formula": "ScMnCo4", "space_group": "F-43m", "property": "magnetic moments under pressure", "method": {"name": "r²SCAN, from cells of slightly less and more volume with the shape and atoms relaxed, at 0 K", "program": "dft", "known_error": "In our tests of r²SCAN on three strongly magnetic metals, the net moment's fall with pressure was within 12% of the measured one in two of them, but three times too small in YFe₂, and in 29 crystals whose d ln m/d ln V was 1 or more, another meta-GGA found no magnetic order in half, and typically differed by a factor of two in the rest."}, "notes": ["The remaining notes are on the crystal's structure and ground state.", "r²SCAN can give a metal moments that are too large, or that the real one lacks, and can choose the wrong order."], "caution": "Some of these results are doubtful; see the notes after them.", "structure": {"cell": {"a": 6.781}, "sites": [["Sc", "4a", 0, 0, 0], ["Mn", "4c", 0.25, 0.25, 0.25], ["Co", "16e", 0.6246, 0.6246, 0.6246]], "relaxed_in": "r²SCAN", "starting_structure": "a guess, made by putting other elements into another crystal's structure, and relaxing or resizing it with learned potentials"}, "values": {"log_moment_slope_with_log_volume": 0.66, "hydrostatic_bulk_modulus_GPa": 152}, "ground_state": {"method": "r²SCAN", "program": "dft", "energy_above_hull_meV_per_atom": 0, "magnetic_order": "ferromagnetic"}, "notes_on_the_results": {"notes": ["With 2% less and more volume (steps of 0.02 in ln V), and the shape and atoms relaxed, in the same magnetic order, the pressure changes by +3.18 and −2.89 GPa, which is a bulk modulus of 152 GPa.", "The integral of the spin density's size, which is 2.08 μB per atom, changes by −1.32% when squeezed and by +1.33% when stretched, so d ln m/d ln V is 0.66. The net moment changes by −0.081 and +0.089 μB per formula unit.", "Its elastic constants didn't settle whether the structure is mechanically stable, and these results are for it with its symmetry kept."]}, "run_times": {"this_property": ["r²SCAN relaxation in a fixed cell, 3 runs (6 atoms, 11×11×11 k-mesh, spin-polarised): from 5 s (1 step) to 12 s (3 steps) on 16 vCPUs, summing to 23 s."]}}